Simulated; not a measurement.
{"formula": "EuCoTeO6", "space_group": "P-31c", "property": "electric field gradients and quadrupole couplings", "method": {"name": "r²SCAN+U (U = 2.3 eV on Co)", "program": "dft", "known_error": "In our tests on 74 crystals, none a known magnet or with a U, 83 quadrupole couplings lay typically 10% from the measured ones, but small ones can be far off, and in four salts with nearly degenerate d orbitals Fe's Mössbauer splittings were mostly 1.6 to 3 times too large."}, "notes": ["The gradients are for atoms at rest. Vzz is the tensor's principal value of largest size. A coupling is the size of eQVzz/h, for the isotope's tabulated quadrupole moment Q (Stone, IAEA, INDC(NDS)-0833, 2021).", "Spin–orbit coupling is left out, which can move the gradients at and beside Eu and Te. In our tests it moved some heavy elements' by next to nothing, and Bi's in Bi₂Se₃ by over half.", "The remaining notes are on the crystal's structure and ground state.", "r²SCAN puts Eu's filled 4f levels too high, which narrows the gap of a compound of divalent Eu or closes it, and its volume can be 5% too small. It also binds trivalent Eu too weakly, by about 0.6 eV for each Eu atom beyond its usual error, in our test against measurement.", "Beside the open 4f shell of trivalent Ce, Eu or Yb, the gap in r²SCAN+U usually opens at the 4f levels, and was 4 to 8 times too narrow in our tests on five oxides.", "r²SCAN+U can choose the wrong magnetic order, or give one to a crystal that really has none."], "caution": "Some of these results are doubtful; see the notes after them.", "values": {"sites": {"Eu": {"Vzz_1e21_V_per_m2": null}, "Co": {"Vzz_1e21_V_per_m2": -0.61, "asymmetry": 0.72, "Vzz_axis": "at 47° to its shortest bond (to O)", "isotope": "59Co", "quadrupole_coupling_size_MHz": 6.18, "highest_NQR_line_MHz": 1.25}, "Te": {"Vzz_1e21_V_per_m2": 4.08, "asymmetry": 0.22}, "O": {"Vzz_1e21_V_per_m2": -10.1, "asymmetry": 0.85, "isotope": "17O", "quadrupole_coupling_size_MHz": 6.24, "highest_NQR_line_MHz": 1.69}}}, "structure": {"cell": {"a": 5.023, "c": 10.108}, "sites": [["Eu", "2b", 0, 0, 0], ["Co", "2c", "1/3", "2/3", 0.25], ["Te", "2d", "2/3", "1/3", 0.25], ["O", "12i", 0.0027, 0.3693, 0.1443]], "relaxed_in": "r²SCAN+U (U = 2.3 eV on Co)", "starting_structure": "a guess, made by putting other elements into another crystal's structure, and relaxing or resizing it with learned potentials"}, "ground_state": {"method": "r²SCAN+U", "program": "dft", "energy_above_hull_meV_per_atom": 0, "magnetic_order": "antiferromagnetic"}, "notes_on_the_results": {"notes": ["In 10²¹ V/m², Vzz comes out as −11.1 (asymmetry 0.57) at Eu. That isn't given as a value, since the f shell isn't half full, and this calculation can't be relied on for which of its orbitals are filled.", "By Löwdin's projections, Co's d orbitals hold 7.24 electrons, and dxy + dx²−y² − (dxz + dyz)/2 − dz² is −0.03, with z along the axis of Vzz. These counts move charge from anions to cations, so they compare only between sites with like neighbours, and to about 0.03 electron. A positive imbalance makes Vzz more positive, but uneven p orbitals, which aren't counted, often outweigh it.", "The gradients are those of the magnetic state, whose order, uneven filling of the orbitals or slight distortion can give a site a gradient or an asymmetry that the structure's symmetry forbids. Where it makes a site's atoms differ, the largest is given. Vzz runs from −10.1 to −9.2 at O. An NQR line leaves out the hyperfine field of that order, which would split it.", "Where the asymmetry is near 1, Vzz's sign and axis say little.", "The remaining notes are on the crystal's structure and ground state.", "Its Eu has a moment of about 6 μB, which marks it as trivalent, or nearly so. The real trivalent ion has no moment in its ground state, since its orbital moment, which is left out here, cancels its spin. r²SCAN+U also puts its one empty majority-spin 4f level at or just above the Fermi level, which closes any real gap or makes it far too narrow.", "A distortion to a lower symmetry strains the crystal by up to 0.5% and shifts atoms by up to 0.01 Å, which is averaged out in the structure that is given."]}, "run_times": {"this_property": ["r²SCAN+U single point with electric field gradients (18 atoms, 180 k-points, spin-polarised): 9.5 min on 16 vCPUs (Intel Xeon).", "r²SCAN+U single point (18 atoms, 180 k-points, spin-polarised): 9.9 min on 16 vCPUs (Intel Xeon).", "Together these used 5.2 vCPU-hours."]}}